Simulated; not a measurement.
{"formula": "CrMoS4", "space_group": "P-6m2", "property": "magnetic moments under pressure", "method": {"name": "r²SCAN+rVV10, from cells of slightly less and more volume with the shape and atoms relaxed, at 0 K", "program": "dft", "known_error": "In our tests of r²SCAN on three strongly magnetic metals, the net moment's fall with pressure was within 12% of the measured one in two of them, but three times too small in YFe₂, and in 29 crystals whose d ln m/d ln V was 1 or more, another meta-GGA found no magnetic order in half, and typically differed by a factor of two in the rest."}, "notes": ["Its molecules, chains or layers are only weakly bound to one another, so the modulus, and any slope per GPa, is rough.", "The remaining notes are on the crystal's structure and ground state.", "r²SCAN+rVV10 can give a metal moments that are too large, or that the real one lacks, and can choose the wrong order."], "caution": "The crystal's structure or ground state is in some doubt; see the notes after the results.", "values": {"log_moment_slope_with_log_volume": 0.64, "hydrostatic_bulk_modulus_GPa": 33.1}, "structure": {"cell": {"a": 3.154, "c": 12.312}, "sites": [["Cr", "1a", 0, 0, 0], ["Mo", "1b", 0, 0, 0.5], ["S", "2h", "1/3", "2/3", 0.1173], ["S", "2i", "2/3", "1/3", 0.3732]], "relaxed_in": "r²SCAN+rVV10", "starting_structure": "a calculated one from the Open Quantum Materials Database"}, "ground_state": {"method": "r²SCAN+rVV10", "program": "dft", "energy_above_hull_meV_per_atom": 95, "magnetic_order": "antiferromagnetic"}, "notes_on_the_results": {"notes": ["With 2% less and more volume (steps of 0.02 in ln V), and the shape and atoms relaxed, in the same magnetic order, the pressure changes by +0.74 and −0.58 GPa, which is a bulk modulus of 33.1 GPa. Each 1% of volume changes a by 0.09% and c by 0.83%.", "The integral of the spin density's size, which is 0.36 μB per atom, changes by −1.34% when squeezed and by +1.22% when stretched, so d ln m/d ln V is 0.64.", "The remaining notes are on the crystal's structure and ground state.", "A non-collinear magnetic order, of which none was calculated, is likely to be lower.", "The ground state's bands, in r²SCAN+rVV10, touch or overlap only slightly, and that functional can close a real gap."]}, "run_times": {"this_property": ["r²SCAN+rVV10 relaxation in a fixed cell, 6 runs (24 atoms, 210 k-points, spin-polarised): from 72 s (1 step) to 3.0 min (4 steps) on 16 vCPUs (AMD EPYC), summing to 13 min."]}}